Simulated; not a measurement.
{"formula": "Pd8As2P", "space_group": "C2/m", "property": "electric field gradients and quadrupole couplings", "method": {"name": "r²SCAN", "program": "dft", "known_error": "In our tests on 74 crystals, 83 quadrupole couplings of various elements lay typically 10% from the measured ones, and within 25% four times in five, though small ones can be far off."}, "notes": ["The gradients are for atoms at rest. Vzz is the tensor's principal value of largest size. A coupling is the size of eQVzz/h, for the isotope's tabulated quadrupole moment Q (Stone, IAEA, INDC(NDS)-0833, 2021). A site's number counts its element's sites in the structure's order."], "caution": "Some of these results are doubtful; see the notes after them.", "structure": {"cell": {"a": 14.672, "b": 4.096, "c": 5.911, "beta": 110.57}, "sites": [["Pd", "4i", 0.0862, 0, 0.4274], ["Pd", "4i", 0.1674, 0, 0.9635], ["Pd", "4i", 0.2976, 0, 0.6909], ["Pd", "4i", 0.4667, 0, 0.1864], ["As", "4i", 0.3246, 0, 0.3132], ["P", "2a", 0, 0, 0]], "relaxed_in": "r²SCAN", "starting_structure": "a calculated one from the Alexandria database"}, "values": {"sites": {"Pd1": {"Vzz_1e21_V_per_m2": null}, "Pd2": {"Vzz_1e21_V_per_m2": null}, "Pd3": {"Vzz_1e21_V_per_m2": null}, "Pd4": {"Vzz_1e21_V_per_m2": null}, "As": {"Vzz_1e21_V_per_m2": -3.77, "asymmetry": 0.79, "Vzz_axis": "at 20° to its shortest bond (to Pd)", "isotope": "75As", "quadrupole_coupling_size_MHz": 28.4, "highest_NQR_line_MHz": 15.6}, "P": {"Vzz_1e21_V_per_m2": -1.75, "asymmetry": 0.9}}}, "ground_state": {"method": "r²SCAN", "program": "dft", "energy_above_hull_meV_per_atom": 28, "magnetic_order": "none"}, "notes_on_the_results": {"notes": ["In 10²¹ V/m², Vzz comes out as −5.45 (asymmetry 0.92) at Pd1, −1.93 (asymmetry 0.73) at Pd2, +3.52 (asymmetry 0.32) at Pd3 and +3.76 (asymmetry 0.57) at Pd4. That isn't given as a value, since it's what is left of large parts that cancel, on which our codes have disagreed.", "By Löwdin's projections, As's p orbital along the axis of Vzz holds 1.17 electrons, and the two across it 1.17 each on average. These counts move charge from anions to cations, so they compare only between sites with like neighbours, and to about 0.03 electron. In our tests an imbalance of under 0.2 electron followed the gradient poorly.", "At P, a coarser mesh of k-points may change the gradient by up to a quarter, or by 0.04 × 10²¹ V/m² where it is small.", "Where the asymmetry is near 1, Vzz's sign and axis say little."]}, "run_times": {"this_property": ["r²SCAN single point with electric field gradients, 2 runs (11 atoms): 17 s (560 k-points) and 36 s (1,296 k-points) on 16 vCPUs (AMD EPYC).", "r²SCAN single point (11 atoms, 560 k-points): 26 s on 16 vCPUs (AMD EPYC).", "Together these used 21 vCPU-minutes."]}}